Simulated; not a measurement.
{"formula": "LuTa7O19", "space_group": "P-6c2", "property": "Bader charges", "method": {"name": "r²SCAN, with Bader's analysis of the density", "program": "our DFT code", "known_error": "In our tests on over 100 crystals, our DFT code's and VASP's mean charges of an element differed by 0.01 e in the median, and by about 0.3 e at most, in perchlorates, where our DFT code's match a calculation with all the electrons."}, "notes": ["Sites are numbered by element in the order of the structure's list, and are given only where an element's atoms differ by 0.05 e or more.", "A Bader charge is not an oxidation state: in a salt it's usually smaller, and in an alloy it also counts how the atoms share the space.", "Our own script averages the atoms' charges, and gives any maximum of the density on a bond between two like atoms of a non-metal or metalloid to those atoms.", "The values leave out spin–orbit coupling.", "The remaining notes are on the crystal's structure and ground state.", "In a wide-gap oxide of Ti, V, Nb, Ta, Mo or W, the gap in r²SCAN is typically 0 to 15% below the measured edge of absorption, by our tests.", "With spin–orbit coupling a gap in r²SCAN is usually too narrow, so it needn't be nearer the real one than the gap without."], "caution": "The crystal's structure or ground state is in some doubt; see the notes after the results.", "values": {"mean_charges_e": {"Lu": 2.32, "Ta": 3.08, "O": -1.26}, "charges_of_unlike_sites_e": {"O1": -1.3, "O2": -1.26, "O3": -1.18, "O4": -1.3, "O5": -1.23}, "mean_basin_volumes_Å3": {"Lu": 13.1, "Ta": 8.9, "O": 13.2}}, "structure": {"cell": {"a": 6.202, "c": 19.881}, "sites": [["Lu", "2a", 0, 0, 0], ["Ta", "2c", "1/3", "2/3", 0], ["Ta", "12l", 0.0268, 0.333, 0.1556], ["O", "4g", 0, 0, 0.1314], ["O", "4h", "1/3", "2/3", 0.1654], ["O", "6k", 0.0457, 0.2909, 0.25], ["O", "12l", 0.0963, 0.3742, 0.0554], ["O", "12l", 0.4206, 0.0869, 0.6531]], "relaxed_in": "r²SCAN", "starting_structure": "a calculated one from the Materials Project"}, "ground_state": {"method": "r²SCAN", "program": "our DFT code", "energy_above_hull_meV_per_atom": 5, "magnetic_order": "none"}, "notes_on_the_results": {"notes": ["The remaining notes are on the crystal's structure and ground state.", "The ground state's band edges weren't searched for again with spin–orbit coupling, so its gap with that may be too wide."]}, "run_times": {"this_property": ["Our DFT code, r²SCAN single point with Bader charges (54 atoms, 72 k-points): 49 s on 16 vCPUs (AMD EPYC)."]}}